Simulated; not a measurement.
{"formula": "ZnMnWO6", "space_group": "P4_2nm", "property": "Bader charges", "method": {"name": "r²SCAN+U (U = 1.7 eV on Mn and 3 eV on W), with Bader's analysis of the density", "program": "our DFT code", "known_error": "In our tests on over 100 crystals, our DFT code's and VASP's mean charges of an element differed by 0.01 e in the median, and by about 0.3 e at most, in perchlorates, where our DFT code's match a calculation with all the electrons."}, "notes": ["A Bader charge is not an oxidation state: in a salt it's usually smaller, and in an alloy it also counts how the atoms share the space.", "Our own script averages the atoms' charges, and gives any maximum of the density on a bond between two like atoms of a non-metal or metalloid to those atoms.", "The values leave out spin–orbit coupling.", "The remaining notes are on the crystal's structure and ground state.", "In our tests on oxides, the gap in r²SCAN with a U missed measured ones by 0.5 eV on average, and was about as often too wide as too narrow.", "r²SCAN+U can choose the wrong magnetic order, or give one to a crystal that really has none."], "structure": {"cell": {"a": 4.592, "c": 8.86}, "sites": [["Zn", "2a", 0, 0, 0], ["Mn", "2a", 0, 0, 0.3295], ["W", "2a", 0, 0, 0.6675], ["O", "4c", 0.1846, 0.1846, 0.4955], ["O", "4c", 0.2036, 0.2036, 0.1749], ["O", "4c", 0.2096, 0.2096, 0.8156]], "relaxed_in": "r²SCAN+U (U = 1.7 eV on Mn and 3 eV on W)", "starting_structure": "a calculated one from the Alexandria database"}, "values": {"mean_charges_e": {"Zn": 1.45, "Mn": 2.07, "W": 3.22, "O": -1.12}, "mean_basin_volumes_Å3": {"Zn": 8.4, "Mn": 6.6, "W": 8.5, "O": 11.6}}, "ground_state": {"method": "r²SCAN+U", "program": "our DFT code", "energy_above_hull_meV_per_atom": 59, "magnetic_order": "antiferromagnetic"}, "run_times": {"this_property": ["Our DFT code, r²SCAN+U single point with Bader charges (36 atoms, 128 k-points, spin-polarised): 55 s on 16 vCPUs (AMD EPYC)."]}}